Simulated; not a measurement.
{"formula": "LiCr2PaO8", "space_group": "I-4m2", "property": "effective masses", "method": {"name": "r²SCAN without spin–orbit coupling or phonons, as the bare bands' conductivity masses, averaged over each edge's carriers at 300 K", "program": "Our DFT code and BoltzTraP2 26.3.1"}, "notes": ["A carrier's mass is the harmonic mean over directions.", "The distance to the next band is the least at one k-point, among the states within 0.1 eV of the edge.", "The moments are held in their order, which a real crystal may have lost at 300 K. Another order, even of nearly the same energy, can halve or double a heavy mass.", "Values are capped at 50 mₑ. A heavier mass is only rough, and the interpolation's noise can make it far too light.", "In reality an actinide's 5f bands are much changed by spin–orbit coupling and by correlation, which are left out, so the figures for any edge that is made of them are only a rough guide.", "The remaining notes are on the crystal's structure and ground state.", "Few compounds of Pa have been made, so a missing competing phase is likelier than usual.", "r²SCAN can choose the wrong magnetic order, or give one to a crystal that really has none."], "caution": "Some of these results are doubtful; see the notes after them.", "values": {"electron_mass_mₑ": 3.2, "electron_masses_by_direction_mₑ": {"in the ab plane": "over 50", "along c": 1.1}, "electron_density_of_states_mass_mₑ": 16, "effective_density_of_conduction_states_at_300_K_per_cm3": 1.6e+21, "distance_to_the_next_conduction_band_of_its_spin_eV": 0.0, "hole_mass_mₑ": 8.8, "hole_masses_by_direction_mₑ": {"in the ab plane": 7.3, "along c": 16}, "hole_density_of_states_mass_mₑ": 6.2, "effective_density_of_valence_states_at_300_K_per_cm3": 3.9e+20, "distance_to_the_next_valence_band_of_its_spin_eV": 0.0}, "structure": {"cell": {"a": 6.917, "c": 6.383}, "sites": [["Li", "2a", 0, 0, 0], ["Cr", "2b", 0, 0, 0.5], ["Cr", "2c", 0, 0.5, 0.25], ["Pa", "2d", 0, 0.5, 0.75], ["O", "8i", 0.2018, 0, 0.3357], ["O", "8i", 0.3146, 0, 0.911]], "relaxed_in": "r²SCAN", "starting_structure": "a calculated one from the Alexandria database"}, "ground_state": {"method": "r²SCAN", "program": "our DFT code", "energy_above_hull_meV_per_atom": 85, "magnetic_order": "antiferromagnetic"}, "repeats": [{"of": "a calculation of effective masses", "report": ["Carrier masses, on the structure that our DFT code relaxed, by BoltzTraP2 on VASP's bands in r²SCAN without spin–orbit coupling, whose gap is 0.68 eV. They are averaged over the carriers in all of a band edge's valleys at 300 K, with one relaxation time.", "Electrons: 920 mₑ in the ab plane and 1.07 along c, with a harmonic mean of 3.19. Their density-of-states mass, with all bands and valleys, is 15.9 mₑ. Two bands of one spin meet at the edge, to within 5 meV.", "Holes: 7.30 mₑ in the ab plane and 15.7 along c, with a harmonic mean of 8.89. Their density-of-states mass, with all bands and valleys, is 6.29 mₑ. At the edge's own wavevector, the next band of its spin lies 0.05 eV lower. Among the states within 0.1 eV of the edge, that vertical distance falls to zero.", "A mass over 50 mₑ is only rough, and the interpolation's noise can make it far too light.", "The magnetic cell is twice as large as the crystal's primitive cell. That folds the bands, so the next band can be the same one, brought from another wavevector.", "Each run chooses its own uniform k-mesh, which here has 180 points, so part of any difference from another run may be the mesh's.", "In reality an actinide's 5f bands are much changed by spin–orbit coupling and by correlation, which are left out, so the figures for any edge that is made of them are only a rough guide."], "run_times": {"this_calculation": ["BoltzTraP2, band interpolation and Boltzmann transport (24 atoms, 12 bands, 401 irreducible k-points): 5 s on 4 vCPUs (AMD EPYC)."]}}], "notes_on_the_results": {"notes": ["Electrons: 900 mₑ in the ab plane and 1.07 along c, with a harmonic mean of 3.19. Their density-of-states mass, with all bands and valleys, is 15.9 mₑ. Two bands of one spin meet at the edge, to within 5 meV.", "The gap of these bands, 0.67 eV, is well under HSE06's, 2.29, but HSE06 can overstate the gaps of such compounds, so either may be the nearer.", "The magnetic cell is twice as large as the crystal's primitive cell. That folds the bands, so the next band can be the same one, brought from another wavevector.", "The remaining notes are on the crystal's structure and ground state.", "Without a U, the gap in r²SCAN of a compound with moments on an open d shell can be several times too narrow."], "on_the_method": {"known_error": "We have no test on magnets or on bands as narrow as its electrons' and holes', whose masses depend strongly on the functional, and whose real carriers often hop as small polarons."}}, "run_times": {"this_property": ["Our DFT code, r²SCAN single point with band energies, 5 runs (24 atoms, 128 k-points, spin-polarised): from 20 s (bands at 30 k-points) to 1.8 min (bands at 320 k-points) on 16 vCPUs (AMD EPYC), summing to 5.9 min.", "BoltzTraP2, band interpolation and Boltzmann transport (24 atoms, 12 bands, 398 irreducible k-points): 5 s on 4 vCPUs (AMD EPYC).", "Together these used 95 vCPU-minutes."]}}